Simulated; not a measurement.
{"formula": "RaPbSn", "space_group": "P3m1", "property": "refractive index and optical absorption", "method": {"name": "r²SCAN by independent particles, moved to HSE06's gap, without excitons, local fields, phonons or spin–orbit coupling", "program": "dft", "known_error": "In our test on PbTe, whose gap spin–orbit coupling nearly closes, this method falsely made it a solar cell of 28% efficiency."}, "notes": ["Coordinates of k are in the reciprocal axes of the conventional cell.", "The remaining notes are on the crystal's structure and ground state.", "Nearly all the compounds of Ra from which the hull is built are copies of like elements' compounds, so a missing competing phase is likelier than usual.", "Without spin–orbit coupling, the gap in r²SCAN of a compound of Pb, Bi or Po can be far wider than the real one, as it is in PbTe and Bi₂Te₃.", "With spin–orbit coupling a gap in r²SCAN is usually too narrow, so it needn't be nearer the real one than the gap without."], "caution": "Some of these results are doubtful; see the notes after them.", "values": {"refractive_index_at_long_wavelengths": 7.14, "electronic_permittivity": 51.0, "refractive_index_at_589_nm": 4.08, "refractive_index_at_589_nm_by_polarisation": {"across c": 4.32, "along c": 3.55}, "birefringence_at_long_wavelengths": 2.465, "birefringence_at_589_nm": 0.774, "abbe_number": null, "onset_of_direct_absorption_at_1_per_μm_eV": 0.2, "onset_above_band_gap_eV": 0.1, "onset_of_direct_absorption_at_10_per_μm_eV": 0.28, "direct_absorption_at_589_nm_per_μm": 53, "efficiency_of_an_ideal_solar_cell_0.5_μm_thick_by_direct_absorption_percent": 0.2}, "structure": {"cell": {"a": 4.86, "c": 5.771}, "sites": [["Ra", "1a", 0, 0, 0], ["Pb", "1b", "1/3", "2/3", 0.4029], ["Sn", "1c", "2/3", "1/3", 0.61]], "relaxed_in": "r²SCAN", "starting_structure": "a guess, made by putting other elements into another crystal's structure, with its cell estimated from like compounds, by learned potentials and a fit to DFT's volumes"}, "ground_state": {"method": "r²SCAN", "program": "dft", "energy_above_hull_meV_per_atom": 7, "magnetic_order": "none"}, "notes_on_the_results": {"notes": ["Spin–orbit coupling takes much of HSE06's gap, so this spectrum, which lacks it, may be far from the real one.", "Every transition is moved up by 0.02 eV, which makes the least direct gap 0.20 eV, as in HSE06. The band gap in HSE06 is 0.10 eV, and without phonons nothing is absorbed between the two.", "The transition across r²SCAN's least direct gap, at a point near k = (0.15, 0, 0.29), is allowed: its Kane energy 2|p|²/m is 1.94 eV, as a mean over polarisations (1.8 across c and 2.2 along c).", "Up to 7 eV, the mean ε₂, smoothed by 0.1 eV, has peaks of 35 at 0.3 eV and 22 at 2.2 eV.", "Light of 589 nm lies above the direct gap, so the index there is the real part of a complex one, which we haven't tested and which can change fast with the wavelength. The mean index doesn't rise from 656 nm to 486, where it is 4.05 and 3.39, so it has no Abbe number.", "Sunlight (AM1.5G) offers 69.0 mA/cm² above the band gap of 0.10 eV, of which a film 500 nm thick on a mirror, with no reflection at its front, absorbs 69.0 by direct transitions. With only the radiative loss of a perfect absorber with that gap, a film's efficiency would be 0.2%.", "Spin–orbit coupling, which is left out, leaves little or no band gap, and may move the onsets too. A solar cell's efficiency could be far from this one.", "The onsets share the error of HSE06's gap. In our tests on 27 semiconductors to which it gave under 1 eV, HSE06 missed the measured gap by 0.2 eV on average."]}, "run_times": {"this_property": ["HSE06 single point with band energies, 5 runs (3 atoms, 144 k-points): from 26 s (bands at 4 k-points) to 54 s (bands at 11 k-points) on 16 vCPUs (Intel Xeon), summing to 3.2 min.", "r²SCAN single point with independent-particle optics, 2 runs (3 atoms, 288 k-points): 14 s (1 k-point for the optics, 10 empty bands) and 20 min (26 empty bands, k·p interpolation between the k-points) on 4 vCPUs (Intel Xeon).", "Together these used 2.2 vCPU-hours."]}}